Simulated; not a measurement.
{"formula": "TaNb3Se2", "space_group": "C2/m", "property": "Bader charges", "method": {"name": "r²SCAN, with Bader's analysis of the density", "program": "our DFT code", "known_error": "In our tests on over 100 crystals, our DFT code's and VASP's mean charges of an element differed by 0.01 e in the median, and by about 0.3 e at most, in perchlorates, where our DFT code's match a calculation with all the electrons."}, "notes": ["Sites are numbered by element in the order of the structure's list, and are given only where an element's atoms differ by 0.05 e or more.", "A Bader charge is not an oxidation state: in a salt it's usually smaller, and in an alloy it also counts how the atoms share the space.", "Our own script averages the atoms' charges, and gives any maximum of the density on a bond between two like atoms of a non-metal or metalloid to those atoms.", "Electrons between the atoms, as in an electride, count as an atom's unless the density has a maximum there.", "The values leave out spin–orbit coupling."], "values": {"mean_charges_e": {"Ta": 0.25, "Nb": 0.61, "Se": -1.03}, "charges_of_unlike_sites_e": {"Nb1": 0.52, "Nb2": 0.91, "Nb3": 0.39}, "mean_basin_volumes_Å3": {"Ta": 17.4, "Nb": 16.2, "Se": 23.2}}, "structure": {"cell": {"a": 14.043, "b": 3.429, "c": 9.338, "beta": 92.38}, "sites": [["Ta", "4i", 0.2442, 0, 0.3776], ["Nb", "4i", 0.0858, 0, 0.6461], ["Nb", "4i", 0.2826, 0, 0.8771], ["Nb", "4i", 0.4148, 0, 0.6011], ["Se", "4i", 0.0766, 0, 0.186], ["Se", "4i", 0.3603, 0, 0.1399]], "relaxed_in": "r²SCAN", "starting_structure": "a calculated one, made by putting other elements into a structure from the Materials Project or the Crystallography Open Database and relaxing it with the learned potential PET-OMat"}, "ground_state": {"method": "r²SCAN", "program": "our DFT code", "energy_above_hull_meV_per_atom": 11, "magnetic_order": "none"}, "run_times": {"this_property": ["Our DFT code, r²SCAN single point with Bader charges (12 atoms, 432 k-points): 22 s on 16 vCPUs (AMD EPYC)."]}}